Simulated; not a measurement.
{"formula": "Ca2V2O7", "space_group": "P-1", "property": "Seebeck coefficient against doping and temperature", "of": {"carriers": "electrons"}, "method": {"name": "Boltzmann equation at a constant relaxation time, on r²SCAN's bands with spin–orbit coupling", "program": "The DFT code and BoltzTraP2 26.3.1"}, "notes": ["BoltzTraP2 interpolated the bands from 76 k-points that symmetry leaves distinct, and misses further points near the edges by about 2 meV.", "Each mass is that of one parabolic band with as many electrons and the same conductivity or Seebeck coefficient.", "The values without an axis are for grains of all orientations side by side. In so low a symmetry the axes are the conductivity's principal ones, which are found anew at each doping and temperature.", "While one sign of carrier conducts, the coefficient depends on how the relaxation time changes with energy, and not on its length. The second set of values has scattering in proportion to the density of states, which in doped crystals missed measurements by more, nearly always falling short, and sometimes had the wrong sign.", "Doping only moves the Fermi level in the static crystal's bands, which is crude at 10²¹ per cm³. Phonon drag and polarons are left out, and whether the crystal can be so doped or so heated isn't calculated.", "The remaining notes are on the crystal's structure and ground state.", "In our tests on thirteen oxides of pentavalent V, the gap in r²SCAN was from 13% narrower than the measured one to 30% wider, and more often wider."], "caution": "Some of these results are doubtful; see the notes after them.", "structure": {"cell": {"a": 6.662, "b": 6.943, "c": 7.023, "alpha": 85.81, "beta": 63.82, "gamma": 82.68}, "sites": [["Ca", "2i", 0.2361, 0.4482, 0.2375], ["Ca", "2i", 0.244, 0.841, 0.8292], ["V", "2i", 0.2246, 0.9493, 0.3447], ["V", "2i", 0.3021, 0.3334, 0.7338], ["O", "2i", 0.0384, 0.9044, 0.6299], ["O", "2i", 0.1403, 0.1807, 0.9213], ["O", "2i", 0.1555, 0.4464, 0.6037], ["O", "2i", 0.2546, 0.7862, 0.1711], ["O", "2i", 0.3643, 0.5061, 0.8604], ["O", "2i", 0.3885, 0.1295, 0.238], ["O", "2i", 0.4524, 0.8, 0.4364]], "relaxed_in": "r²SCAN", "starting_structure": "a calculated one from the Materials Project"}, "values": {"net_doping_per_cm3": [1e+18, 1e+19, 1e+20, 1e+21], "seebeck_coefficient_microvolt_per_K": {"300 K": [-783, -585, -386, -185], "600 K": [-848, -650, -452, -255], "900 K": [-880, -681, -483, -285]}, "seebeck_coefficient_with_scattering_by_density_of_states_microvolt_per_K": {"300 K": [-793, -595, -397, -204], "600 K": [-894, -695, -497, -302], "900 K": [-922, -724, -526, -327]}, "seebeck_coefficient_by_axis_microvolt_per_K": {"best conducting": {"300 K": [-775, -576, -378, -175], "600 K": [-834, -636, -437, -240], "900 K": [-867, -669, -470, -272]}, "second": {"300 K": [-790, -592, -394, -194], "600 K": [-857, -658, -460, -263], "900 K": [-898, -699, -501, -306]}, "third": {"300 K": [-808, -610, -412, -214], "600 K": [-881, -683, -484, -287], "900 K": [-890, -692, -493, -290]}}, "conductivity_over_relaxation_time_1e18_per_ohm_m_s": {"300 K": [0.00029, 0.0029, 0.029, 0.25], "600 K": [0.00019, 0.0019, 0.019, 0.18], "900 K": [0.00017, 0.0017, 0.017, 0.16]}, "conductivity_over_relaxation_time_by_axis_1e18_per_ohm_m_s": {"best conducting": {"300 K": [0.00056, 0.0056, 0.055, 0.47], "600 K": [0.00033, 0.0033, 0.033, 0.3], "900 K": [0.00027, 0.0027, 0.027, 0.26]}, "second": {"300 K": [0.0002, 0.002, 0.019, 0.17], "600 K": [0.00014, 0.0014, 0.014, 0.13], "900 K": [0.00013, 0.0013, 0.013, 0.12]}, "third": {"300 K": [0.00013, 0.0013, 0.013, 0.12], "600 K": [0.00011, 0.0011, 0.011, 0.11], "900 K": [0.00011, 0.0011, 0.011, 0.1]}}, "fermi_level_above_the_conduction_band_bottom_eV": {"300 K": [-0.21, -0.15, -0.09, -0.03], "600 K": [-0.44, -0.33, -0.21, -0.08], "900 K": [-0.69, -0.51, -0.33, -0.14]}, "conductivity_mass_in_electron_masses": {"300 K": [96, 96, 97, 110], "600 K": [150, 150, 150, 160], "900 K": [170, 170, 170, 170]}, "seebeck_mass_in_electron_masses": {"300 K": [9.4, 9.4, 9.3, 8.4], "600 K": [7.8, 7.8, 7.8, 7.6], "900 K": [6.6, 6.6, 6.6, 6.5]}, "highest_power_factor_over_relaxation_time_1e10_W_per_m_K2_s": {"300 K": 0.88, "600 K": 1.2, "900 K": 1.3}, "doping_at_that_power_factor_per_cm3": {"300 K": 9e+20, "600 K": 1e+21, "900 K": 1e+21}, "seebeck_coefficient_at_that_power_factor_microvolt_per_K": {"300 K": -199, "600 K": -255, "900 K": -285}, "gap_of_these_bands_eV": 3.22}, "ground_state": {"method": "r²SCAN", "program": "dft", "energy_above_hull_meV_per_atom": 0, "magnetic_order": "none"}, "notes_on_the_results": {"notes": ["The electrons are so heavy that they may hop rather than move in bands, which the calculation assumes.", "The bands have a gap of 3.22 eV, against a gap of 3.23 eV without spin–orbit coupling.", "Within 0.3 eV of their bottom, the conduction bands have minima at the zone-boundary point k = (0.5, 0, 0) (one valley), at the zone-boundary point k = (0, 0.5, 0) (one valley, 0.08 eV higher) and at the zone-boundary point k = (0, 0, 0.5) (one valley, 0.23 eV higher). Here k is in the reciprocal axes of the conventional cell. Valleys with a barrier of under 15 meV between them count as one.", "The highest power factor is sought among the dopings of 10¹⁷ to 10²¹ per cm³ that give the coefficient the carriers' own sign, and leave the Fermi level within 0.5 eV of the gap. At 600 and 900 K it is still rising at one of those limits."], "on_the_method": {"known_error": "In our only tests with gaps over 1 eV in r²SCAN, on three oxides and TiCoSb, whose gaps reach 2.2 eV, it fell short of all 14 measured coefficients, typically by a third."}}, "run_times": {"this_property": ["r²SCAN+SOC single point with band energies, 2 runs (22 atoms, 36 k-points): 25 s (bands at 40 k-points) and 47 s (bands at 76 k-points) on 16 vCPUs (AMD EPYC).", "BoltzTraP2, band interpolation and Boltzmann transport (22 atoms, 22 bands, 76 irreducible k-points): 9 s on 4 vCPUs (AMD EPYC).", "BoltzTraP2, band interpolation and search for valleys (22 atoms, 22 bands, 76 irreducible k-points): 3 s on 4 vCPUs (AMD EPYC).", "Together these used 20 vCPU-minutes."]}}